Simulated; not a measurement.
{"formula": "FeNi5Rh4", "space_group": "C2/m", "property": "plasma frequency and Fermi velocity", "method": {"name": "r²SCAN", "program": "The DFT code and BoltzTraP2 26.3.1", "known_error": "In our tests on 28 metals, its plasma frequencies missed the measured ones by 13% in the median and were mostly too high, most of all in the magnets Fe and FeSn, at 1.7 and 2.6 times the measured."}, "notes": ["BoltzTraP2 interpolated the bands from 10298 irreducible k-points. The sums over the Fermi surface are at 300 K, without spin–orbit coupling. The plasma frequency is Drude's, unscreened. All electrons are taken to have one mean free path λ, which isn't calculated. Correlations that make electrons heavier are left out.", "These are the figures of the magnetic order that is given, and can change much with that order.", "The remaining notes are on the crystal's structure and ground state.", "r²SCAN puts the magnetic metals Cr, Fe and Co too low in energy beside many of their compounds, so one that has been made can seem unstable, most of all where that element is among its competing phases.", "r²SCAN can give a metal moments that are too large, or that the real one lacks, and can choose the wrong order."], "caution": "The crystal's structure or ground state is in some doubt; see the notes after the results.", "structure": {"cell": {"a": 13.241, "b": 3.658, "c": 5.171, "beta": 102.55}, "sites": [["Fe", "2a", 0, 0, 0], ["Ni", "2c", 0, 0, 0.5], ["Ni", "4i", 0.2002, 0, 0.5984], ["Ni", "4i", 0.4004, 0, 0.2075], ["Rh", "4i", 0.1997, 0, 0.0994], ["Rh", "4i", 0.4032, 0, 0.6949]], "relaxed_in": "r²SCAN", "starting_structure": "a calculated one from the Alexandria database"}, "values": {"plasma_frequency_eV": 4.83, "rms_fermi_velocity_1e5_m_per_s": 3.56, "resistivity_times_mean_free_path_1e-16_ohm_m2": 9.48, "lowest_plasma_frequency_eV": 4.29, "highest_plasma_frequency_eV": 5.23, "resistivity_times_mean_free_path_along_best_axis_1e-16_ohm_m2": 8.36, "resistivity_times_mean_free_path_along_worst_axis_1e-16_ohm_m2": 11.9, "spin_polarisation_of_current_percent": 39}, "ground_state": {"method": "r²SCAN", "program": "dft", "energy_above_hull_meV_per_atom": 35, "magnetic_order": "ferromagnetic"}, "notes_on_the_results": {"notes": ["The plasma frequency is 5.23 eV at 4° from c, 4.92 along b and 4.29 at 4° from the normal to the bc plane, with a root mean square of 4.83.", "The resistivity times λ is 8.36 × 10⁻¹⁶ Ω m² at 8° from c, 8.89 along b and 11.9 at 8° from the normal to the bc plane, with a harmonic mean of 9.48.", "The mean plasma frequency is 4.02 eV for the majority spin and 2.67 eV for the minority spin, which add in squares. In these sums the two spins have 0.19 and 0.66 states per eV and atom, with root-mean-square velocities of 6.23 and 2.24 × 10⁵ m/s. With one relaxation time, the current's spin polarisation is 39%, in favour of the majority spin.", "The remaining notes are on the crystal's structure and ground state.", "The ground state leaves out spin–orbit coupling, which is strong on Rh, and can change or remove the moments, and with them the order and any gap."]}, "run_times": {"this_property": ["r²SCAN single point with band energies, 49 runs (10 atoms, 768 k-points, spin-polarised): from 29 s (bands at 345 k-points) to 1.9 min (bands at 368 k-points) on 16 vCPUs, summing to 37 min.", "BoltzTraP2, band interpolation and Boltzmann transport, 3 runs (10 atoms): from 16 s (22 bands, 176 irreducible k-points) to 29 s (22 bands, 1,318 irreducible k-points) on 4 vCPUs (AMD EPYC), summing to 73 s.", "BoltzTraP2, band interpolation and Boltzmann transport, 2 runs (10 atoms, 23 bands): 52 s (3,455 irreducible k-points) and 5.5 min (10,298 irreducible k-points) on 32 vCPUs (AMD EPYC).", "Together these used 13 vCPU-hours."]}}